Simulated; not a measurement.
{"material": "amorphous P₀.₈Ta₀.₂O₂.₅ on 4H-SiC", "family": "amorphous insulators on GaN and silicon carbide", "design": {"channel": "4H-SiC", "host": "P", "guest": "Ta", "share": 0.2, "nitrogen": 0}, "what": "one periodic stack of amorphous P₀.₈Ta₀.₂O₂.₅ and 4H-SiC(0001), with two interfaces", "formula": "Ta6C120H24O87P24Si120", "method": "Quenched from the melt with the learned potential PET-MAD, and partly relaxed in r²SCAN with the channel's inner planes held. The barriers use this stack's line-up, HSE06 edges for the channel, and dielectric-dependent PBE0 edges for the vibrating glass. The channel is two mirrored halves, whose backs are capped with hydrogen and face each other across a gap.", "check_against_measurements": {"summary": "Barriers for holes were compared with 18 photoemission values from three groups, mostly of simple oxides on GaN. A change of insulator within one group's values was 0.63 eV off, against 1.03 eV for predicting no change, but among the metal oxides alone it was hardly better than predicting no change. Barriers for electrons failed the same check (1.6 eV off, no better than no change), and oxynitrides, the interface's own dipole and the other properties are unchecked.", "properties": {"barrier for holes": {"bar": "missed, with an error in a change of 0.63 eV, where 0.5 was allowed and predicting no change gives 1.03", "least_change_taken_as_resolved": "0.65 eV"}}, "failed": {"barrier for electrons": "an error in a change of 1.63 eV, against a bar of 0.50 and 1.60 for predicting no change"}}, "known_limit": "Against 12 measured cases on GaN and SiC, ten of this method's conduction edges were within about 0.8 eV, as often high as low. MgO's was about 3 eV too low, and that of an oxide of Al and Ti 1.5 eV too high. So a change in the barrier for electrons between insulators was no better than predicting none.", "caveats": ["By our own rule, a cell is partly crystallised if its cations' strongest Bragg peak is over half a perfect crystal's. Glassy ones have 0.15 to 0.4 of it, and some lie between.", "The hybrid's gaps of these glasses can miss those of real films by about 2 eV either way. Silica's is 9.9 eV against a measured 8.9 (Afanas'ev and Stesmans, 2000), and MgO's barriers on GaN are 2.3 eV for holes and 0.1 for electrons, against a measured 1.2 and 2.8 (Supardan and colleagues, 2019)."], "quench_ps": 13.8, "partly_crystallised": false, "strongest_bragg_peak_of_the_cations": 0.354, "barriers_ev": {"electrons": 3.188, "holes": 1.043}, "r2scan_gap_at_one_k_point_ev": 1.773, "largest_force_left_ev_angstrom": 0.124, "structure_from_learned_potential": {"lattice_angstrom": [[9.228, 5.328, 0.0], [-9.228, 5.328, 0.0], [0.0, 0.0, 48.239]], "sites_fractional": [["Si", 0.0041, 0.5085, 0.5697], ["Si", 0.1698, 0.834, 0.5685], ["Si", 0.9958, 0.002, 0.5681], ["Si", 0.1691, 0.3363, 0.5671], ["Si", 0.3336, 0.6658, 0.5658], ["Si", 0.338, 0.1672, 0.5678], ["Si", 0.4981, 0.5011, 0.5661], ["Si", 0.6726, 0.8401, 0.5675], ["Si", 0.5002, 0.0045, 0.5674], ["Si", 0.6655, 0.3311, 0.5676], ["Si", 0.8252, 0.6599, 0.569], ["Si", 0.8322, 0.1647, 0.567], ["C", 0.1688, 0.6688, 0.5544], ["C", 0.3327, 0.0004, 0.5544], ["C", 0.1685, 0.1672, 0.5565], ["C", 0.3328, 0.4999, 0.553], ["C", 0.5014, 0.8361, 0.5561], ["C", 0.5012, 0.3358, 0.5547], ["C", 0.6649, 0.6688, 0.5551], ["C", 0.8345, 0.0021, 0.5529], ["C", 0.6676, 0.1673, 0.5542], ["C", 0.8333, 0.4986, 0.5557], ["C", 0.9974, 0.8317, 0.5575], ["C", 0.0008, 0.3365, 0.5567], ["Si", 0.1667, 0.6669, 0.5156], ["Si", 0.333, 0.9998, 0.5156], ["Si", 0.167, 0.1666, 0.5162], ["Si", 0.333, 0.4997, 0.5147], ["Si", 0.5004, 0.8343, 0.516], ["Si", 0.5003, 0.3337, 0.5156], ["Si", 0.6666, 0.6672, 0.5158], ["Si", 0.8334, 0.0001, 0.5149], ["Si", 0.6669, 0.1668, 0.5155], ["Si", 0.8334, 0.4996, 0.5162], ["Si", 0.9991, 0.8327, 0.5167], ["Si", 0.0, 0.3343, 0.5163], ["C", 0.1667, 0.5, 0.503], ["C", 0.3333, 0.8333, 0.503], ["C", 0.1667, 1.0, 0.503], ["C", 0.3333, 0.3333, 0.503], ["C", 0.5, 0.6667, 0.503], ["C", 0.5, 0.1667, 0.503], ["C", 0.6667, 0.5, 0.503], ["C", 0.8333, 0.8333, 0.503], ["C", 0.6667, 1.0, 0.503], ["C", 0.8333, 0.3333, 0.503], ["C", 0.0, 0.6667, 0.503], ["C", 0.0, 0.1667, 0.503], ["Si", 0.1667, 0.5, 0.4637], ["Si", 0.3333, 0.8333, 0.4637], ["Si", 0.1667, 1.0, 0.4637], ["Si", 0.3333, 0.3333, 0.4637], ["Si", 0.5, 0.6667, 0.4637], ["Si", 0.5, 0.1667, 0.4637], ["Si", 0.6667, 0.5, 0.4637], ["Si", 0.8333, 0.8333, 0.4637], ["Si", 0.6667, 1.0, 0.4637], ["Si", 0.8333, 0.3333, 0.4637], ["Si", 0.0, 0.6667, 0.4637], ["Si", 0.0, 0.1667, 0.4637], ["C", 0.1667, 0.6667, 0.4506], ["C", 0.3333, 0.0, 0.4506], ["C", 0.1667, 0.1667, 0.4506], ["C", 0.3333, 0.5, 0.4506], ["C", 0.5, 0.8333, 0.4506], ["C", 0.5, 0.3333, 0.4506], ["C", 0.6667, 0.6667, 0.4506], ["C", 0.8333, 0.0, 0.4506], ["C", 0.6667, 0.1667, 0.4506], ["C", 0.8333, 0.5, 0.4506], ["C", 0.0, 0.8333, 0.4506], ["C", 0.0, 0.3333, 0.4506], ["Si", 0.1667, 0.6667, 0.4115], ["Si", 0.3333, 0.0, 0.4115], ["Si", 0.1667, 0.1667, 0.4115], ["Si", 0.3333, 0.5, 0.4115], ["Si", 0.5, 0.8333, 0.4115], ["Si", 0.5, 0.3333, 0.4115], ["Si", 0.6667, 0.6667, 0.4115], ["Si", 0.8333, 0.0, 0.4115], ["Si", 0.6667, 0.1667, 0.4115], ["Si", 0.8333, 0.5, 0.4115], ["Si", 0.0, 0.8333, 0.4115], ["Si", 0.0, 0.3333, 0.4115], ["C", 1.0, 0.5, 0.3986], ["C", 0.1667, 0.8333, 0.3986], ["C", 0.0, 0.0, 0.3986], ["C", 0.1667, 0.3333, 0.3986], ["C", 0.3333, 0.6667, 0.3986], ["C", 0.3333, 0.1667, 0.3986], ["C", 0.5, 0.5, 0.3986], ["C", 0.6667, 0.8333, 0.3986], ["C", 0.5, 1.0, 0.3986], ["C", 0.6667, 0.3333, 0.3986], ["C", 0.8333, 0.6667, 0.3986], ["C", 0.8333, 0.1667, 0.3986], ["Si", 1.0, 0.5, 0.3593], ["Si", 0.1667, 0.8333, 0.3593], ["Si", 0.0, 0.0, 0.3593], ["Si", 0.1667, 0.3333, 0.3593], ["Si", 0.3333, 0.6667, 0.3593], ["Si", 0.3333, 0.1667, 0.3593], ["Si", 0.5, 0.5, 0.3593], ["Si", 0.6667, 0.8333, 0.3593], ["Si", 0.5, 1.0, 0.3593], ["Si", 0.6667, 0.3333, 0.3593], ["Si", 0.8333, 0.6667, 0.3593], ["Si", 0.8333, 0.1667, 0.3593], ["C", 0.1667, 0.6667, 0.3462], ["C", 0.3333, 0.0, 0.3462], ["C", 0.1667, 0.1667, 0.3462], ["C", 0.3333, 0.5, 0.3462], ["C", 0.5, 0.8333, 0.3462], ["C", 0.5, 0.3333, 0.3462], ["C", 0.6667, 0.6667, 0.3462], ["C", 0.8333, 0.0, 0.3462], ["C", 0.6667, 0.1667, 0.3462], ["C", 0.8333, 0.5, 0.3462], ["C", 0.0, 0.8333, 0.3462], ["C", 0.0, 0.3333, 0.3462], ["H", 0.1667, 0.6667, 0.3241], ["H", 0.3333, 0.0, 0.3241], ["H", 0.1667, 0.1667, 0.3241], ["H", 0.3333, 0.5, 0.3241], ["H", 0.5, 0.8333, 0.3241], ["H", 0.5, 0.3333, 0.3241], ["H", 0.6667, 0.6667, 0.3241], ["H", 0.8333, 0.0, 0.3241], ["H", 0.6667, 0.1667, 0.3241], ["H", 0.8333, 0.5, 0.3241], ["H", 0.0, 0.8333, 0.3241], ["H", 0.0, 0.3333, 0.3241], ["Si", 0.9919, 0.4943, 0.0002], ["Si", 0.1659, 0.8335, 0.9997], ["Si", 0.005, 0.0059, 0.0002], ["Si", 0.1674, 0.3319, 0.0003], ["Si", 0.3386, 0.6808, 0.999], ["Si", 0.3294, 0.1686, 0.0005], ["Si", 0.5018, 0.5131, 0.9981], ["Si", 0.6733, 0.8332, 0.0017], ["Si", 0.5015, 0.9998, 0.0028], ["Si", 0.6654, 0.3386, 0.0014], ["Si", 0.836, 0.6581, 0.9991], ["Si", 0.8289, 0.1641, 0.9999], ["C", 0.1634, 0.6652, 0.0116], ["C", 0.3324, 0.0008, 0.0128], ["C", 0.1673, 0.1686, 0.0149], ["C", 0.3327, 0.5063, 0.0112], ["C", 0.506, 0.8355, 0.0144], ["C", 0.497, 0.3389, 0.0114], ["C", 0.6711, 0.6659, 0.013], ["C", 0.8363, 0.002, 0.013], ["C", 0.6659, 0.1703, 0.0134], ["C", 0.8327, 0.4971, 0.0152], ["C", 0.9994, 0.8338, 0.0116], ["C", 0.9992, 0.3314, 0.0121], ["Si", 0.1658, 0.6661, 0.0518], ["Si", 0.3325, 0.0001, 0.0523], ["Si", 0.1667, 0.1669, 0.053], ["Si", 0.3335, 0.5014, 0.0515], ["Si", 0.501, 0.8331, 0.0529], ["Si", 0.4993, 0.335, 0.0518], ["Si", 0.6674, 0.6658, 0.0521], ["Si", 0.8341, 0.0005, 0.0523], ["Si", 0.6671, 0.1678, 0.0526], ["Si", 0.8334, 0.4997, 0.0531], ["Si", 0.9997, 0.8333, 0.0517], ["Si", 0.9997, 0.3328, 0.052], ["C", 0.1667, 0.5, 0.0651], ["C", 0.3333, 0.8333, 0.0651], ["C", 0.1667, 1.0, 0.0651], ["C", 0.3333, 0.3333, 0.0651], ["C", 0.5, 0.6667, 0.0651], ["C", 0.5, 0.1667, 0.0651], ["C", 0.6667, 0.5, 0.0651], ["C", 0.8333, 0.8333, 0.0651], ["C", 0.6667, 1.0, 0.0651], ["C", 0.8333, 0.3333, 0.0651], ["C", 0.0, 0.6667, 0.0651], ["C", 0.0, 0.1667, 0.0651], ["Si", 0.1667, 0.5, 0.1044], ["Si", 0.3333, 0.8333, 0.1044], ["Si", 0.1667, 1.0, 0.1044], ["Si", 0.3333, 0.3333, 0.1044], ["Si", 0.5, 0.6667, 0.1044], ["Si", 0.5, 0.1667, 0.1044], ["Si", 0.6667, 0.5, 0.1044], ["Si", 0.8333, 0.8333, 0.1044], ["Si", 0.6667, 1.0, 0.1044], ["Si", 0.8333, 0.3333, 0.1044], ["Si", 0.0, 0.6667, 0.1044], ["Si", 0.0, 0.1667, 0.1044], ["C", 0.1667, 0.6667, 0.1175], ["C", 0.3333, 0.0, 0.1175], ["C", 0.1667, 0.1667, 0.1175], ["C", 0.3333, 0.5, 0.1175], ["C", 0.5, 0.8333, 0.1175], ["C", 0.5, 0.3333, 0.1175], ["C", 0.6667, 0.6667, 0.1175], ["C", 0.8333, 0.0, 0.1175], ["C", 0.6667, 0.1667, 0.1175], ["C", 0.8333, 0.5, 0.1175], ["C", 0.0, 0.8333, 0.1175], ["C", 0.0, 0.3333, 0.1175], ["Si", 0.1667, 0.6667, 0.1566], ["Si", 0.3333, 0.0, 0.1566], ["Si", 0.1667, 0.1667, 0.1566], ["Si", 0.3333, 0.5, 0.1566], ["Si", 0.5, 0.8333, 0.1566], ["Si", 0.5, 0.3333, 0.1566], ["Si", 0.6667, 0.6667, 0.1566], ["Si", 0.8333, 0.0, 0.1566], ["Si", 0.6667, 0.1667, 0.1566], ["Si", 0.8333, 0.5, 0.1566], ["Si", 0.0, 0.8333, 0.1566], ["Si", 0.0, 0.3333, 0.1566], ["C", 1.0, 0.5, 0.1695], ["C", 0.1667, 0.8333, 0.1695], ["C", 0.0, 0.0, 0.1695], ["C", 0.1667, 0.3333, 0.1695], ["C", 0.3333, 0.6667, 0.1695], ["C", 0.3333, 0.1667, 0.1695], ["C", 0.5, 0.5, 0.1695], ["C", 0.6667, 0.8333, 0.1695], ["C", 0.5, 1.0, 0.1695], ["C", 0.6667, 0.3333, 0.1695], ["C", 0.8333, 0.6667, 0.1695], ["C", 0.8333, 0.1667, 0.1695], ["Si", 1.0, 0.5, 0.2088], ["Si", 0.1667, 0.8333, 0.2088], ["Si", 0.0, 0.0, 0.2088], ["Si", 0.1667, 0.3333, 0.2088], ["Si", 0.3333, 0.6667, 0.2088], ["Si", 0.3333, 0.1667, 0.2088], ["Si", 0.5, 0.5, 0.2088], ["Si", 0.6667, 0.8333, 0.2088], ["Si", 0.5, 1.0, 0.2088], ["Si", 0.6667, 0.3333, 0.2088], ["Si", 0.8333, 0.6667, 0.2088], ["Si", 0.8333, 0.1667, 0.2088], ["C", 0.1667, 0.6667, 0.2219], ["C", 0.3333, 0.0, 0.2219], ["C", 0.1667, 0.1667, 0.2219], ["C", 0.3333, 0.5, 0.2219], ["C", 0.5, 0.8333, 0.2219], ["C", 0.5, 0.3333, 0.2219], ["C", 0.6667, 0.6667, 0.2219], ["C", 0.8333, 0.0, 0.2219], ["C", 0.6667, 0.1667, 0.2219], ["C", 0.8333, 0.5, 0.2219], ["C", 0.0, 0.8333, 0.2219], ["C", 0.0, 0.3333, 0.2219], ["H", 0.1667, 0.6667, 0.244], ["H", 0.3333, 0.0, 0.244], ["H", 0.1667, 0.1667, 0.244], ["H", 0.3333, 0.5, 0.244], ["H", 0.5, 0.8333, 0.244], ["H", 0.5, 0.3333, 0.244], ["H", 0.6667, 0.6667, 0.244], ["H", 0.8333, 0.0, 0.244], ["H", 0.6667, 0.1667, 0.244], ["H", 0.8333, 0.5, 0.244], ["H", 0.0, 0.8333, 0.244], ["H", 0.0, 0.3333, 0.244], ["O", 0.4717, 0.169, 0.8984], ["O", 0.174, 0.6101, 0.6531], ["O", 0.1019, 0.9363, 0.702], ["Ta", 0.3051, 0.7967, 0.7452], ["P", 0.4189, 0.8436, 0.8099], ["Ta", 0.9711, 0.6788, 0.8959], ["O", 0.7343, 0.5287, 0.7677], ["O", 0.3231, 0.5857, 0.6897], ["P", 0.4357, 0.6062, 0.7142], ["O", 0.0224, 0.5449, 0.6025], ["O", 0.7524, 0.1834, 0.7431], ["O", 0.8559, 0.8724, 0.835], ["P", 0.0233, 0.5686, 0.7463], ["P", 0.7399, 0.5463, 0.8455], ["O", 0.333, 0.7699, 0.783], ["O", 0.3594, 0.7352, 0.9668], ["O", 0.2996, 0.9873, 0.7543], ["Ta", 0.5238, 0.1978, 0.8186], ["O", 0.3749, 0.93, 0.8739], ["O", 0.3036, 0.1677, 0.9667], ["O", 0.3664, 0.1335, 0.8479], ["O", 0.1775, 0.1759, 0.9221], ["O", 0.96, 0.7978, 0.6306], ["O", 0.6851, 0.8263, 0.9674], ["P", 0.5029, 0.1654, 0.6157], ["O", 0.2866, 0.8487, 0.7049], ["O", 0.7775, 0.2974, 0.9321], ["P", 0.169, 0.1707, 0.9518], ["P", 0.8318, 0.0092, 0.6159], ["P", 0.6507, 0.0391, 0.7262], ["O", 0.5013, 0.0296, 0.6011], ["O", 0.9736, 0.0205, 0.6013], ["O", 0.9587, 0.4679, 0.7722], ["O", 0.47, 0.4986, 0.6008], ["O", 0.169, 0.3066, 0.9665], ["O", 0.808, 0.1429, 0.9668], ["P", 0.6033, 0.6987, 0.9452], ["Ta", 0.0779, 0.6966, 0.632], ["P", 0.3365, 0.5032, 0.6121], ["O", 0.6744, 0.6407, 0.8564], ["O", 0.6725, 0.3618, 0.9674], ["O", 0.0321, 0.0347, 0.9664], ["P", 0.7803, 0.8105, 0.8645], ["O", 0.5539, 0.2714, 0.7418], ["P", 0.4521, 0.1044, 0.8711], ["O", 0.352, 0.8826, 0.928], ["O", 0.6218, 0.4097, 0.8338], ["O", 0.448, 0.789, 0.6523], ["O", 0.9537, 0.4647, 0.9663], ["O", 0.163, 0.578, 0.7353], ["O", 0.3951, 0.2236, 0.7924], ["O", 0.8315, 0.0133, 0.6456], ["O", 0.1937, 0.8651, 0.6587], ["O", 0.8793, 0.5628, 0.6444], ["O", 0.8558, 0.6425, 0.8229], ["O", 0.5104, 0.7611, 0.9309], ["O", 0.3268, 0.671, 0.8756], ["P", 0.2325, 0.9286, 0.6875], ["O", 0.458, 0.0053, 0.8059], ["O", 0.1109, 0.6521, 0.9246], ["O", 0.1294, 0.1824, 0.6808], ["O", 0.7771, 0.6148, 0.601], ["O", 0.0866, 0.7319, 0.7523], ["O", 0.804, 0.7768, 0.7868], ["O", 0.5886, 0.7149, 0.7004], ["P", 0.4794, 0.8821, 0.9449], ["O", 0.6201, 0.0146, 0.9287], ["O", 0.5036, 0.1659, 0.6454], ["P", 0.8096, 0.6559, 0.6338], ["O", 0.8242, 0.14, 0.6007], ["O", 0.7551, 0.7249, 0.7376], ["O", 0.3664, 0.1676, 0.6015], ["O", 0.4207, 0.7069, 0.7345], ["Ta", 0.7529, 0.3528, 0.7576], ["O", 0.062, 0.8889, 0.8056], ["O", 0.5374, 0.8222, 0.8183], ["O", 0.7176, 0.9348, 0.7338], ["O", 0.7016, 0.8676, 0.6011], ["O", 0.9015, 0.8002, 0.8814], ["P", 0.8171, 0.45, 0.9497], ["O", 0.6825, 0.6427, 0.6474], ["O", 0.6877, 0.6743, 0.9247], ["O", 0.3255, 0.1016, 0.6887], ["O", 0.839, 0.532, 0.9223], ["O", 0.17, 0.8367, 0.9653], ["O", 0.509, 0.9678, 0.7431], ["O", 0.6865, 0.2765, 0.7935], ["O", 0.8874, 0.1457, 0.9171], ["P", 0.1846, 0.8074, 0.9345], ["O", 0.1846, 0.8269, 0.6018], ["O", 0.6381, 0.3016, 0.6012], ["O", 0.5073, 0.5601, 0.9644], ["O", 0.7106, 0.8829, 0.8766], ["O", 0.6422, 0.0596, 0.6966], ["P", 0.2849, 0.7689, 0.8635], ["O", 0.8441, 0.6219, 0.9669], ["O", 0.2832, 0.781, 0.831], ["P", 0.3311, 0.6478, 0.6604], ["P", 0.6916, 0.6456, 0.7667], ["O", 0.5931, 0.1496, 0.853], ["O", 0.1077, 0.8685, 0.9171], ["P", 0.1824, 0.1142, 0.6997], ["O", 0.8545, 0.8894, 0.695], ["O", 0.5428, 0.603, 0.7733], ["O", 0.4173, 0.4661, 0.7219], ["O", 0.1985, 0.3651, 0.6018], ["O", 0.3381, 0.5127, 0.6433], ["O", 0.3365, 0.639, 0.6001], ["O", 0.1202, 0.7227, 0.87], ["P", 0.7797, 0.1513, 0.9344], ["P", 0.9087, 0.8045, 0.8115], ["O", 0.8887, 0.4935, 0.7272], ["Ta", 0.3662, 0.1771, 0.7548], ["P", 0.7384, 0.8249, 0.7149], ["O", 0.5054, 0.9938, 0.9692], ["O", 0.2194, 0.1729, 0.7297], ["O", 0.8291, 0.5316, 0.8687]]}, "structure_after_r2scan": {"lattice_angstrom": [[9.228, 5.328, 0.0], [-9.228, 5.328, 0.0], [0.0, 0.0, 48.239]], "sites_fractional": [["Si", 0.0046, 0.5055, 0.5696], ["Si", 0.1691, 0.8312, 0.5689], ["Si", 0.996, 0.9998, 0.5682], ["Si", 0.1691, 0.3349, 0.5672], ["Si", 0.3337, 0.6643, 0.5665], ["Si", 0.3373, 0.1658, 0.5679], ["Si", 0.4989, 0.4996, 0.5662], ["Si", 0.6721, 0.8386, 0.5678], ["Si", 0.5002, 0.0037, 0.5679], ["Si", 0.6657, 0.3307, 0.5677], ["Si", 0.8278, 0.6609, 0.5693], ["Si", 0.8329, 0.1634, 0.5673], ["C", 0.1694, 0.667, 0.5545], ["C", 0.3324, 0.9986, 0.5547], ["C", 0.1681, 0.1659, 0.5565], ["C", 0.3334, 0.4992, 0.5531], ["C", 0.5011, 0.835, 0.5565], ["C", 0.501, 0.3345, 0.5546], ["C", 0.6658, 0.6677, 0.5554], ["C", 0.8345, 0.0006, 0.553], ["C", 0.6682, 0.1665, 0.5545], ["C", 0.8337, 0.4982, 0.556], ["C", 0.9987, 0.8314, 0.5572], ["C", 0.0009, 0.3345, 0.5565], ["Si", 0.167, 0.6667, 0.5158], ["Si", 0.3328, 0.9994, 0.5159], ["Si", 0.1669, 0.1662, 0.5163], ["Si", 0.333, 0.4997, 0.5149], ["Si", 0.5002, 0.834, 0.5162], ["Si", 0.5003, 0.3336, 0.5157], ["Si", 0.6667, 0.667, 0.516], ["Si", 0.8334, 0.9999, 0.5152], ["Si", 0.6671, 0.1666, 0.5158], ["Si", 0.8335, 0.4994, 0.5165], ["Si", 0.9995, 0.8327, 0.5168], ["Si", 0.0, 0.3339, 0.5164], ["C", 0.1667, 0.5, 0.503], ["C", 0.3333, 0.8333, 0.503], ["C", 0.1667, 1.0, 0.503], ["C", 0.3333, 0.3333, 0.503], ["C", 0.5, 0.6667, 0.503], ["C", 0.5, 0.1667, 0.503], ["C", 0.6667, 0.5, 0.503], ["C", 0.8333, 0.8333, 0.503], ["C", 0.6667, 1.0, 0.503], ["C", 0.8333, 0.3333, 0.503], ["C", 0.0, 0.6667, 0.503], ["C", 0.0, 0.1667, 0.503], ["Si", 0.1667, 0.5, 0.4637], ["Si", 0.3333, 0.8333, 0.4637], ["Si", 0.1667, 1.0, 0.4637], ["Si", 0.3333, 0.3333, 0.4637], ["Si", 0.5, 0.6667, 0.4637], ["Si", 0.5, 0.1667, 0.4637], ["Si", 0.6667, 0.5, 0.4637], ["Si", 0.8333, 0.8333, 0.4637], ["Si", 0.6667, 1.0, 0.4637], ["Si", 0.8333, 0.3333, 0.4637], ["Si", 0.0, 0.6667, 0.4637], ["Si", 0.0, 0.1667, 0.4637], ["C", 0.1667, 0.6667, 0.4506], ["C", 0.3333, 0.0, 0.4506], ["C", 0.1667, 0.1667, 0.4506], ["C", 0.3333, 0.5, 0.4506], ["C", 0.5, 0.8333, 0.4506], ["C", 0.5, 0.3333, 0.4506], ["C", 0.6667, 0.6667, 0.4506], ["C", 0.8333, 0.0, 0.4506], ["C", 0.6667, 0.1667, 0.4506], ["C", 0.8333, 0.5, 0.4506], ["C", 0.0, 0.8333, 0.4506], ["C", 0.0, 0.3333, 0.4506], ["Si", 0.1667, 0.6667, 0.4115], ["Si", 0.3333, 0.0, 0.4115], ["Si", 0.1667, 0.1667, 0.4115], ["Si", 0.3333, 0.5, 0.4115], ["Si", 0.5, 0.8333, 0.4115], ["Si", 0.5, 0.3333, 0.4115], ["Si", 0.6667, 0.6667, 0.4115], ["Si", 0.8333, 0.0, 0.4115], ["Si", 0.6667, 0.1667, 0.4115], ["Si", 0.8333, 0.5, 0.4115], ["Si", 0.0, 0.8333, 0.4115], ["Si", 0.0, 0.3333, 0.4115], ["C", 1.0, 0.5, 0.3986], ["C", 0.1667, 0.8333, 0.3986], ["C", 0.0, 0.0, 0.3986], ["C", 0.1667, 0.3333, 0.3986], ["C", 0.3333, 0.6667, 0.3986], ["C", 0.3333, 0.1667, 0.3986], ["C", 0.5, 0.5, 0.3986], ["C", 0.6667, 0.8333, 0.3986], ["C", 0.5, 1.0, 0.3986], ["C", 0.6667, 0.3333, 0.3986], ["C", 0.8333, 0.6667, 0.3986], ["C", 0.8333, 0.1667, 0.3986], ["Si", 1.0, 0.5, 0.3593], ["Si", 0.1667, 0.8333, 0.3593], ["Si", 0.0, 0.0, 0.3593], ["Si", 0.1667, 0.3333, 0.3593], ["Si", 0.3333, 0.6667, 0.3593], ["Si", 0.3333, 0.1667, 0.3593], ["Si", 0.5, 0.5, 0.3593], ["Si", 0.6667, 0.8333, 0.3593], ["Si", 0.5, 1.0, 0.3593], ["Si", 0.6667, 0.3333, 0.3593], ["Si", 0.8333, 0.6667, 0.3593], ["Si", 0.8333, 0.1667, 0.3593], ["C", 0.1667, 0.6667, 0.3462], ["C", 0.3333, 0.0, 0.3462], ["C", 0.1667, 0.1667, 0.3462], ["C", 0.3333, 0.5, 0.3462], ["C", 0.5, 0.8333, 0.3462], ["C", 0.5, 0.3333, 0.3462], ["C", 0.6667, 0.6667, 0.3462], ["C", 0.8333, 0.0, 0.3462], ["C", 0.6667, 0.1667, 0.3462], ["C", 0.8333, 0.5, 0.3462], ["C", 0.0, 0.8333, 0.3462], ["C", 0.0, 0.3333, 0.3462], ["H", 0.1667, 0.6667, 0.3241], ["H", 0.3333, 0.0, 0.3241], ["H", 0.1667, 0.1667, 0.3241], ["H", 0.3333, 0.5, 0.3241], ["H", 0.5, 0.8333, 0.3241], ["H", 0.5, 0.3333, 0.3241], ["H", 0.6667, 0.6667, 0.3241], ["H", 0.8333, 0.0, 0.3241], ["H", 0.6667, 0.1667, 0.3241], ["H", 0.8333, 0.5, 0.3241], ["H", 0.0, 0.8333, 0.3241], ["H", 0.0, 0.3333, 0.3241], ["Si", 0.9878, 0.491, 0.9993], ["Si", 0.1635, 0.8329, 0.9999], ["Si", 0.005, 0.0038, 0.0005], ["Si", 0.1664, 0.3302, 0.0002], ["Si", 0.3351, 0.6755, 0.9996], ["Si", 0.3293, 0.1674, 0.0004], ["Si", 0.5033, 0.5113, 0.9985], ["Si", 0.6704, 0.8301, 0.0016], ["Si", 0.4987, 0.9964, 0.0022], ["Si", 0.6668, 0.3361, 0.0005], ["Si", 0.8373, 0.6671, 0.9991], ["Si", 0.8269, 0.1589, 0.0002], ["C", 0.1602, 0.6624, 0.0113], ["C", 0.3322, 0.0001, 0.0128], ["C", 0.1675, 0.1684, 0.0149], ["C", 0.332, 0.5034, 0.0113], ["C", 0.5033, 0.8331, 0.0144], ["C", 0.499, 0.3373, 0.0109], ["C", 0.6687, 0.6657, 0.0138], ["C", 0.8348, 0.9987, 0.0131], ["C", 0.6646, 0.1672, 0.0131], ["C", 0.8311, 0.4977, 0.014], ["C", 0.0019, 0.8366, 0.0131], ["C", 0.9972, 0.3291, 0.0118], ["Si", 0.1645, 0.6651, 0.0515], ["Si", 0.3324, 0.0001, 0.0521], ["Si", 0.1666, 0.1666, 0.0529], ["Si", 0.3334, 0.5009, 0.0515], ["Si", 0.5007, 0.8327, 0.0528], ["Si", 0.5, 0.3348, 0.0515], ["Si", 0.6669, 0.666, 0.0523], ["Si", 0.8339, 0.9995, 0.0523], ["Si", 0.6666, 0.1671, 0.0523], ["Si", 0.833, 0.4997, 0.0523], ["Si", 0.0003, 0.834, 0.052], ["Si", 0.9993, 0.3323, 0.0517], ["C", 0.1667, 0.5, 0.0651], ["C", 0.3333, 0.8333, 0.0651], ["C", 0.1667, 1.0, 0.0651], ["C", 0.3333, 0.3333, 0.0651], ["C", 0.5, 0.6667, 0.0651], ["C", 0.5, 0.1667, 0.0651], ["C", 0.6667, 0.5, 0.0651], ["C", 0.8333, 0.8333, 0.0651], ["C", 0.6667, 1.0, 0.0651], ["C", 0.8333, 0.3333, 0.0651], ["C", 0.0, 0.6667, 0.0651], ["C", 0.0, 0.1667, 0.0651], ["Si", 0.1667, 0.5, 0.1044], ["Si", 0.3333, 0.8333, 0.1044], ["Si", 0.1667, 1.0, 0.1044], ["Si", 0.3333, 0.3333, 0.1044], ["Si", 0.5, 0.6667, 0.1044], ["Si", 0.5, 0.1667, 0.1044], ["Si", 0.6667, 0.5, 0.1044], ["Si", 0.8333, 0.8333, 0.1044], ["Si", 0.6667, 1.0, 0.1044], ["Si", 0.8333, 0.3333, 0.1044], ["Si", 0.0, 0.6667, 0.1044], ["Si", 0.0, 0.1667, 0.1044], ["C", 0.1667, 0.6667, 0.1175], ["C", 0.3333, 0.0, 0.1175], ["C", 0.1667, 0.1667, 0.1175], ["C", 0.3333, 0.5, 0.1175], ["C", 0.5, 0.8333, 0.1175], ["C", 0.5, 0.3333, 0.1175], ["C", 0.6667, 0.6667, 0.1175], ["C", 0.8333, 0.0, 0.1175], ["C", 0.6667, 0.1667, 0.1175], ["C", 0.8333, 0.5, 0.1175], ["C", 0.0, 0.8333, 0.1175], ["C", 0.0, 0.3333, 0.1175], ["Si", 0.1667, 0.6667, 0.1566], ["Si", 0.3333, 0.0, 0.1566], ["Si", 0.1667, 0.1667, 0.1566], ["Si", 0.3333, 0.5, 0.1566], ["Si", 0.5, 0.8333, 0.1566], ["Si", 0.5, 0.3333, 0.1566], ["Si", 0.6667, 0.6667, 0.1566], ["Si", 0.8333, 0.0, 0.1566], ["Si", 0.6667, 0.1667, 0.1566], ["Si", 0.8333, 0.5, 0.1566], ["Si", 0.0, 0.8333, 0.1566], ["Si", 0.0, 0.3333, 0.1566], ["C", 1.0, 0.5, 0.1695], ["C", 0.1667, 0.8333, 0.1695], ["C", 0.0, 0.0, 0.1695], ["C", 0.1667, 0.3333, 0.1695], ["C", 0.3333, 0.6667, 0.1695], ["C", 0.3333, 0.1667, 0.1695], ["C", 0.5, 0.5, 0.1695], ["C", 0.6667, 0.8333, 0.1695], ["C", 0.5, 1.0, 0.1695], ["C", 0.6667, 0.3333, 0.1695], ["C", 0.8333, 0.6667, 0.1695], ["C", 0.8333, 0.1667, 0.1695], ["Si", 1.0, 0.5, 0.2088], ["Si", 0.1667, 0.8333, 0.2088], ["Si", 0.0, 0.0, 0.2088], ["Si", 0.1667, 0.3333, 0.2088], ["Si", 0.3333, 0.6667, 0.2088], ["Si", 0.3333, 0.1667, 0.2088], ["Si", 0.5, 0.5, 0.2088], ["Si", 0.6667, 0.8333, 0.2088], ["Si", 0.5, 1.0, 0.2088], ["Si", 0.6667, 0.3333, 0.2088], ["Si", 0.8333, 0.6667, 0.2088], ["Si", 0.8333, 0.1667, 0.2088], ["C", 0.1667, 0.6667, 0.2219], ["C", 0.3333, 0.0, 0.2219], ["C", 0.1667, 0.1667, 0.2219], ["C", 0.3333, 0.5, 0.2219], ["C", 0.5, 0.8333, 0.2219], ["C", 0.5, 0.3333, 0.2219], ["C", 0.6667, 0.6667, 0.2219], ["C", 0.8333, 0.0, 0.2219], ["C", 0.6667, 0.1667, 0.2219], ["C", 0.8333, 0.5, 0.2219], ["C", 0.0, 0.8333, 0.2219], ["C", 0.0, 0.3333, 0.2219], ["H", 0.1667, 0.6667, 0.244], ["H", 0.3333, 0.0, 0.244], ["H", 0.1667, 0.1667, 0.244], ["H", 0.3333, 0.5, 0.244], ["H", 0.5, 0.8333, 0.244], ["H", 0.5, 0.3333, 0.244], ["H", 0.6667, 0.6667, 0.244], ["H", 0.8333, 0.0, 0.244], ["H", 0.6667, 0.1667, 0.244], ["H", 0.8333, 0.5, 0.244], ["H", 0.0, 0.8333, 0.244], ["H", 0.0, 0.3333, 0.244], ["O", 0.4522, 0.1524, 0.9012], ["O", 0.167, 0.5853, 0.6542], ["O", 0.0869, 0.9159, 0.6956], ["Ta", 0.2735, 0.7695, 0.7485], ["P", 0.3861, 0.8304, 0.8127], ["Ta", 0.9466, 0.666, 0.899], ["O", 0.7021, 0.5037, 0.7689], ["O", 0.308, 0.5473, 0.6917], ["P", 0.4156, 0.581, 0.7183], ["O", 0.0265, 0.5347, 0.6025], ["O", 0.7209, 0.1551, 0.7466], ["O", 0.8446, 0.8534, 0.8345], ["P", 0.9941, 0.5372, 0.7508], ["P", 0.7173, 0.5291, 0.8482], ["O", 0.3, 0.7454, 0.7865], ["O", 0.3502, 0.7223, 0.967], ["O", 0.2663, 0.9631, 0.7549], ["Ta", 0.4833, 0.1811, 0.8201], ["O", 0.3044, 0.9232, 0.8733], ["O", 0.3038, 0.1678, 0.9667], ["O", 0.3463, 0.152, 0.8516], ["O", 0.1762, 0.1733, 0.9223], ["O", 0.9697, 0.7916, 0.6351], ["O", 0.6775, 0.8206, 0.9672], ["P", 0.5023, 0.1675, 0.6159], ["O", 0.2525, 0.8105, 0.7074], ["O", 0.7844, 0.2633, 0.9283], ["P", 0.1682, 0.1684, 0.952], ["P", 0.8323, 0.0057, 0.6161], ["P", 0.617, 0.0084, 0.7308], ["O", 0.5015, 0.0313, 0.6017], ["O", 0.9713, 0.0111, 0.6016], ["O", 0.9235, 0.4407, 0.7767], ["O", 0.4716, 0.4959, 0.6009], ["O", 0.1669, 0.3043, 0.9664], ["O", 0.7966, 0.1273, 0.9671], ["P", 0.6022, 0.6906, 0.9452], ["Ta", 0.0819, 0.6838, 0.6327], ["P", 0.3377, 0.4984, 0.6126], ["O", 0.6571, 0.631, 0.8571], ["O", 0.6761, 0.3416, 0.9656], ["O", 0.0327, 0.0329, 0.9667], ["P", 0.7687, 0.8013, 0.8642], ["O", 0.5225, 0.242, 0.7434], ["P", 0.4187, 0.0968, 0.873], ["O", 0.3406, 0.8654, 0.9279], ["O", 0.5995, 0.3932, 0.8363], ["O", 0.4395, 0.7668, 0.6577], ["O", 0.9439, 0.4462, 0.9654], ["O", 0.1357, 0.5463, 0.7412], ["O", 0.3579, 0.2036, 0.7925], ["O", 0.8317, 0.0085, 0.6458], ["O", 0.2124, 0.8488, 0.6583], ["O", 0.8803, 0.5486, 0.6434], ["O", 0.8371, 0.6169, 0.8256], ["O", 0.4981, 0.7406, 0.9315], ["O", 0.3233, 0.6947, 0.8825], ["P", 0.2257, 0.9033, 0.6877], ["O", 0.3996, 0.9828, 0.8088], ["O", 0.09, 0.6438, 0.9277], ["O", 0.1545, 0.1746, 0.6749], ["O", 0.7914, 0.6281, 0.6019], ["O", 0.0547, 0.7015, 0.7552], ["O", 0.8345, 0.7632, 0.7861], ["O", 0.5694, 0.6865, 0.7046], ["P", 0.4633, 0.8596, 0.9454], ["O", 0.6088, 0.9919, 0.9287], ["O", 0.5027, 0.1702, 0.6457], ["P", 0.8175, 0.6511, 0.6353], ["O", 0.8282, 0.1384, 0.601], ["O", 0.751, 0.7127, 0.7392], ["O", 0.3655, 0.1677, 0.6016], ["O", 0.3916, 0.684, 0.7361], ["Ta", 0.7184, 0.3254, 0.76], ["O", 0.0671, 0.8577, 0.8137], ["O", 0.5185, 0.8313, 0.8198], ["O", 0.6874, 0.9066, 0.738], ["O", 0.6996, 0.8659, 0.6014], ["O", 0.8876, 0.7912, 0.882], ["P", 0.8092, 0.3963, 0.946], ["O", 0.6887, 0.6334, 0.6489], ["O", 0.6872, 0.6712, 0.924], ["O", 0.3254, 0.0734, 0.6914], ["O", 0.8196, 0.5014, 0.9244], ["O", 0.1733, 0.8433, 0.9658], ["O", 0.4779, 0.9395, 0.7485], ["O", 0.6491, 0.2514, 0.796], ["O", 0.8776, 0.0884, 0.9198], ["P", 0.1742, 0.8026, 0.9352], ["O", 0.1803, 0.8183, 0.6022], ["O", 0.6377, 0.303, 0.6014], ["O", 0.5105, 0.5527, 0.9647], ["O", 0.702, 0.8795, 0.8749], ["O", 0.6007, 0.0215, 0.7012], ["P", 0.2558, 0.7613, 0.8669], ["O", 0.8508, 0.6625, 0.9672], ["O", 0.2556, 0.7495, 0.8346], ["P", 0.3218, 0.6223, 0.6634], ["P", 0.6934, 0.6424, 0.7691], ["O", 0.5478, 0.1187, 0.8538], ["O", 0.0992, 0.8633, 0.9172], ["P", 0.1795, 0.0946, 0.6963], ["O", 0.8314, 0.8823, 0.6977], ["O", 0.5601, 0.6335, 0.7786], ["O", 0.3985, 0.4455, 0.7291], ["O", 0.1995, 0.3619, 0.6017], ["O", 0.3393, 0.4999, 0.6438], ["O", 0.3378, 0.6354, 0.601], ["O", 0.084, 0.6859, 0.8727], ["P", 0.7712, 0.1074, 0.9346], ["P", 0.9107, 0.7818, 0.8145], ["O", 0.8638, 0.4609, 0.7306], ["Ta", 0.3324, 0.1537, 0.7548], ["P", 0.7188, 0.8076, 0.718], ["O", 0.4952, 0.9791, 0.9687], ["O", 0.1921, 0.1443, 0.7267], ["O", 0.7978, 0.5149, 0.8731]]}, "definitions": "The barrier for holes is the channel's valence edge less the insulator's, and that for electrons is the insulator's conduction edge less the channel's. By our own rule, the glass's valence edge passes over one filled level for every 20 anions, which in oxides usually puts it 0.2 to 0.7 eV under the highest, and with nitrogen can put it further. Its conduction edge passes over up to as many empty levels that are spread over fewer than ten atoms.", "run_times": ["r²SCAN and HSE06 on the channel's crystal (8 atoms): 8 s on 16 vCPUs (Intel Xeon).", "melt, quench and vibrations of the glass with PET-MAD, 6 runs (105 atoms): 1,913 to 1,965 s each on 4 vCPUs (AMD EPYC).", "r²SCAN relaxation of the glass in the DFT code, 6 runs (105 atoms): 298 to 914 s each on 16 vCPUs (AMD EPYC, Intel Xeon).", "levels of the glass in the DFT code, once with HSE06 and twice with dielectric-dependent PBE0, 6 runs (105 atoms): 235 to 437 s each on 16 vCPUs (AMD EPYC, Intel Xeon).", "melt and quench of the insulator on the channel with PET-MAD, 10 runs (285 atoms): 1,349 to 1,845 s each on 16 vCPUs (AMD EPYC).", "r²SCAN relaxation of the stack in the DFT code, 10 runs (381 atoms): 317 to 1,799 s each on 16 vCPUs (Intel Xeon)."]}